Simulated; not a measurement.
{"formula": "MgHgSe2", "space_group": "Pmn2_1", "property": "Pockels effect", "method": {"name": "r²SCAN perturbation theory for χ⁽²⁾, the Raman tensors and the Born charges, and r²SCAN+rVV10 finite displacements for the vibrations at Γ, in a clamped cell at 0 K and at low optical frequency", "program": "The DFT code, with our own scripts for combining those by Veithen, Gonze and Ghosez's formula", "known_error": "In our tests on three crystals whose gaps in r²SCAN are under 1.5 eV, CdSe's r was 0.9 times the measured one, GaAs's 1.4 times, and CuCl's had the wrong sign."}, "notes": ["r is in Voigt's notation, with x, y and z along a, b and c. Symmetry gives the entries that aren't listed, and all change sign in the inverted crystal.", "Each largest value is over all polarisations of the light and directions of the field. The field's sense, which isn't given, is the one that makes r positive, and its parts' signs follow that.", "A field E changes the refractive index n by −n³rE/2.", "The tests that give the known error had no compound of Hg.", "The values leave out spin–orbit coupling.", "The remaining notes are on the crystal's structure and ground state.", "Without spin–orbit coupling, a narrow gap in r²SCAN+rVV10 of a compound of Sb, Te, Hg or Tl can be too wide as well as too narrow."], "values": {"largest_r_pm_per_V": 9.89, "largest_n3r_pm_per_V": 166, "largest_n3r_over_the_permittivity_along_the_field_pm_per_V": 13.0, "of_the_largest_r": {"light_polarised": "along c", "field": "along c", "electrons_part_pm_per_V": 4.31, "ions_part_pm_per_V": 5.58, "clamped_permittivity_along_the_field": 12.8, "vibrations_that_give_most": [{"frequency_cm-1": 50, "part_pm_per_V": 3.61, "kinetic_energy": "54% on Se, 29% on Hg and 17% on Mg"}, {"frequency_cm-1": 27, "part_pm_per_V": 1.33, "kinetic_energy": "67% on Hg and 29% on Se"}]}, "r_pm_per_V": {"r33": -9.89, "r13": 4.55, "r51": 4.27, "r23": 2.53, "r42": 2.15}, "electrons_parts_pm_per_V": {"r33": -4.31, "r13": 1.97, "r51": 2.13, "r23": 1.53, "r42": 1.51}, "ions_parts_pm_per_V": {"r33": -5.58, "r13": 2.58, "r51": 2.14, "r23": 1.0, "r42": 0.64}, "refractive_indices_for_light_polarised": {"along a": 2.66, "along b": 2.539, "along c": 2.559}}, "structure": {"cell": {"a": 4.292, "b": 7.333, "c": 6.979}, "sites": [["Mg", "2a", 0, 0.0803, 0], ["Hg", "2a", 0, 0.4085, 0.4966], ["Se", "2a", 0, 0.0663, 0.3677], ["Se", "2a", 0, 0.4105, 0.8789]], "relaxed_in": "r²SCAN+rVV10", "starting_structure": "a calculated one from the Alexandria database"}, "ground_state": {"method": "r²SCAN+rVV10", "program": "dft", "energy_above_hull_meV_per_atom": 35, "magnetic_order": "none"}, "notes_on_the_results": {"notes": ["The electrons' response keeps r²SCAN's own gap, which is about 0.9 eV on its k-mesh, though a mesh can miss the band edges. The cell is clamped, as above its acoustic resonances, so the part that a piezoelectric strain adds is left out.", "The product n³r is largest for about the same light and field as r.", "The ratio of n³r to the clamped permittivity along the field is largest for about the same light and field as r."]}, "run_times": {"this_property": ["r²SCAN DFPT Raman tensors and χ⁽²⁾ with their ground state (8 atoms, 72 k-points, 468-point k-mesh for the density and further k-points of its own for the field's response): 14 min on 16 vCPUs (Intel Xeon).", "r²SCAN+rVV10 finite-difference Γ-point phonons with their ground state (8 atoms, 108 k-points): 78 s on 16 vCPUs (AMD EPYC).", "r²SCAN DFPT permittivity and Born charges with their ground state (8 atoms, 108 k-points, 256-point k-mesh for the density and further k-points of its own for the field's response): 64 s on 16 vCPUs (AMD EPYC).", "Together these used 4.3 vCPU-hours."]}}